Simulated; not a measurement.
{"formula": "Sr2BiVO6", "space_group": "Cmc2_1", "property": "Seebeck coefficient against doping and temperature", "of": {"carriers": "electrons"}, "method": {"name": "Boltzmann equation at a constant relaxation time, on r²SCAN's bands with spin–orbit coupling", "program": "The DFT code and BoltzTraP2 26.3.1", "known_error": "In our only tests with gaps over 1 eV in r²SCAN, on three oxides and TiCoSb, whose gaps reach 2.2 eV, it fell short of all 14 measured coefficients, typically by a third."}, "notes": ["BoltzTraP2 interpolated the bands from 157 k-points that symmetry leaves distinct, and misses further points near the edges by about 1 meV.", "Each mass is that of one parabolic band with as many electrons and the same conductivity or Seebeck coefficient.", "The values without an axis are for grains of all orientations side by side.", "While one sign of carrier conducts, the coefficient depends on how the relaxation time changes with energy, and not on its length. The second set of values has scattering in proportion to the density of states, which in doped crystals missed measurements by more, nearly always falling short, and sometimes had the wrong sign.", "The highest power factor is sought among the dopings of 10¹⁷ to 10²¹ per cm³ that give the coefficient the carriers' own sign, and leave the Fermi level within 0.5 eV of the gap.", "Doping only moves the Fermi level in the static crystal's bands, which is crude at 10²¹ per cm³. Phonon drag and polarons are left out, and whether the crystal can be so doped or so heated isn't calculated.", "The remaining notes are on the crystal's structure and ground state.", "With spin–orbit coupling a gap in r²SCAN is usually too narrow, so it needn't be nearer the real one than the gap without."], "values": {"net_doping_per_cm3": [1e+18, 1e+19, 1e+20, 1e+21], "seebeck_coefficient_microvolt_per_K": {"300 K": [-611, -413, -216, -31], "600 K": [-678, -480, -282, -91], "900 K": [-734, -535, -338, -146]}, "seebeck_coefficient_with_scattering_by_density_of_states_microvolt_per_K": {"300 K": [-566, -369, -182, 6], "600 K": [-644, -446, -248, -51], "900 K": [-702, -504, -306, -112]}, "seebeck_coefficient_by_axis_microvolt_per_K": {"a": {"300 K": [-604, -406, -209, -38], "600 K": [-684, -486, -289, -110], "900 K": [-746, -547, -350, -162]}, "b": {"300 K": [-612, -414, -218, -24], "600 K": [-684, -486, -288, -105], "900 K": [-749, -551, -353, -167]}, "c": {"300 K": [-614, -416, -219, -29], "600 K": [-675, -477, -278, -82], "900 K": [-727, -529, -331, -136]}}, "conductivity_over_relaxation_time_1e18_per_ohm_m_s": {"300 K": [0.016, 0.16, 1.6, 9.3], "600 K": [0.0094, 0.093, 0.89, 5.8], "900 K": [0.0049, 0.049, 0.48, 3.6]}, "conductivity_over_relaxation_time_by_axis_1e18_per_ohm_m_s": {"a": {"300 K": [0.013, 0.13, 1.2, 6.6], "600 K": [0.0072, 0.072, 0.69, 4.6], "900 K": [0.004, 0.04, 0.39, 3.0]}, "b": {"300 K": [0.0032, 0.032, 0.31, 1.8], "600 K": [0.0019, 0.018, 0.18, 1.2], "900 K": [0.001, 0.01, 0.1, 0.78]}, "c": {"300 K": [0.033, 0.33, 3.2, 19], "600 K": [0.019, 0.19, 1.8, 12], "900 K": [0.0098, 0.097, 0.94, 7.0]}}, "fermi_level_above_the_conduction_band_bottom_eV": {"300 K": [-0.12, -0.06, 0.0, 0.11], "600 K": [-0.31, -0.19, -0.07, 0.07], "900 K": [-0.54, -0.36, -0.18, 0.01]}, "conductivity_mass_in_electron_masses": {"300 K": [1.7, 1.7, 1.8, 3.0], "600 K": [3.0, 3.0, 3.2, 4.8], "900 K": [5.7, 5.7, 5.9, 7.9]}, "seebeck_mass_in_electron_masses": {"300 K": [2.5, 2.5, 2.4, 1.0], "600 K": [2.1, 2.1, 2.0, 1.6], "900 K": [2.1, 2.1, 2.1, 2.0]}, "highest_power_factor_over_relaxation_time_1e10_W_per_m_K2_s": {"300 K": 7.7, "600 K": 8.6, "900 K": 8.5}, "doping_at_that_power_factor_per_cm3": {"300 K": 2e+20, "600 K": 3e+20, "900 K": 5e+20}, "seebeck_coefficient_at_that_power_factor_microvolt_per_K": {"300 K": -181, "600 K": -194, "900 K": -198}, "gap_of_these_bands_eV": 3.18}, "structure": {"cell": {"a": 9.411, "b": 12.299, "c": 5.716}, "sites": [["Sr", "8b", 0.1968, 0.1094, 0], ["Bi", "4a", 0, 0.4164, 0.0179], ["V", "4a", 0, 0.1846, 0.4513], ["O", "4a", 0, 0.0552, 0.336], ["O", "4a", 0, 0.1874, 0.7507], ["O", "8b", 0.1431, 0.4951, 0.7572], ["O", "8b", 0.1475, 0.2456, 0.3352]], "relaxed_in": "r²SCAN", "starting_structure": "a calculated one from the Open Quantum Materials Database"}, "ground_state": {"method": "r²SCAN", "program": "dft", "energy_above_hull_meV_per_atom": 0, "magnetic_order": "none"}, "notes_on_the_results": {"notes": ["The bands have a gap of 3.18 eV, against a gap of 3.35 eV without spin–orbit coupling.", "Within 0.3 eV of their bottom, the conduction bands have minima at a point near k = (0.62, 0, 0) (2 valleys, in one spin–orbit branch), at the zone-boundary point k = (0.5, 0.5, 0) (one valley, in one spin–orbit branch, 0.01 eV higher), at the zone-boundary point k = (0.5, 0.5, 0.5) (one valley, 0.23 eV higher), at a point near k = (0.42, 0, 0) (2 valleys, in one spin–orbit branch, 0.29 eV higher) and further off at other points. Here k is in the reciprocal axes of the conventional cell. Valleys with a barrier of under 15 meV between them count as one. Where the coupling parts the spins, a valley that is named for a point may lie beside it.", "The remaining notes are on the crystal's structure and ground state.", "Without spin–orbit coupling, a wide gap in r²SCAN of an oxide of Bi is typically within about 10% of the measured edge of absorption."]}, "run_times": {"this_property": ["r²SCAN+SOC single point with band energies, 3 runs (20 atoms, 32 k-points): from 36 s (bands at 27 k-points) to 1.7 min (bands at 109 k-points) on 16 vCPUs (AMD EPYC), summing to 2.9 min.", "BoltzTraP2, band interpolation and Boltzmann transport (20 atoms, 26 bands, 157 irreducible k-points): 7 s on 4 vCPUs (AMD EPYC).", "BoltzTraP2, band interpolation and search for valleys (20 atoms, 26 bands, 157 irreducible k-points): 2 s on 4 vCPUs (AMD EPYC).", "Together these used 47 vCPU-minutes."]}}